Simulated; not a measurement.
{"formula": "C10H6Cd2Cl4CuN4O4", "space_group": "C2/c", "property": "electric field gradients and quadrupole couplings", "method": {"name": "r²SCAN+rVV10", "program": "dft", "known_error": "In our tests on 74 crystals, none a known magnet or with a U, 83 quadrupole couplings lay typically 10% from the measured ones, but small ones can be far off, and in four salts with nearly degenerate d orbitals Fe's Mössbauer splittings were mostly 1.6 to 3 times too large."}, "notes": ["The gradients are for atoms at rest. Vzz is the tensor's principal value of largest size. A coupling is the size of eQVzz/h, for the isotope's tabulated quadrupole moment Q (Stone, IAEA, INDC(NDS)-0833, 2021). A site's number counts its element's sites in the structure's order.", "The gradients are those of the magnetic state, whose order, uneven filling of the orbitals or slight distortion can give a site a gradient or an asymmetry that the structure's symmetry forbids. Where it makes a site's atoms differ, the largest is given. An NQR line leaves out the hyperfine field of that order, which would split it.", "Our tests had no ²H, and no ¹⁴N in a molecule. Where water or a CH₃, NH₃ or NH₄ group turns, a measured coupling is an average, and can be far smaller.", "The remaining notes are on the crystal's structure and ground state.", "r²SCAN binds monovalent Cu in oxides too weakly against divalent Cu and the metal, by about 0.1 eV for each Cu atom in our test against measurement. So it makes Cu₂O unstable against CuO and Cu, though the real one is stable. r²SCAN binds monovalent Cu in halides too weakly against divalent Cu and the metal, by 0.3 to 0.5 eV for each Cu atom in our tests against measurement. So it makes the real CuCl, CuBr and CuI unstable, and halides with less Cu too stable.", "Without a U, the gap in r²SCAN+rVV10 of a compound with moments on an open d shell can be several times too narrow.", "r²SCAN+rVV10 can choose the wrong magnetic order, or give one to a crystal that really has none."], "caution": "Some of these results are doubtful; see the notes after them.", "structure": {"cell": {"a": 14.924, "b": 9.042, "c": 13.429, "beta": 101.28}, "sites": [["Cu", "4c", 0.25, 0.25, 0], ["Cd", "8f", 0.0544, 0.087, 0.6344], ["C", "8f", 0.1077, 0.3367, 0.467], ["C", "8f", 0.1429, 0.4704, 0.4396], ["C", "8f", 0.1775, 0.3733, 0.6329], ["C", "8f", 0.2123, 0.4942, 0.1063], ["C", "8f", 0.2296, 0.1061, 0.8188], ["O", "8f", 0.203, 0.0622, 0.7301], ["O", "8f", 0.213, 0.2315, 0.8535], ["N", "8f", 0.1246, 0.2897, 0.5631], ["N", "8f", 0.194, 0.4461, 0.0102], ["H", "8f", 0.065, 0.2676, 0.4108], ["H", "8f", 0.1289, 0.488, 0.8625], ["H", "8f", 0.1912, 0.3363, 0.7112], ["Cl", "4e", 0, 0.1095, 0.25], ["Cl", "4e", 0, 0.7119, 0.25], ["Cl", "8f", 0.0909, 0.1171, 0.0116]], "relaxed_in": "r²SCAN+rVV10", "starting_structure": "a measured one from the Crystallography Open Database"}, "values": {"sites": {"Cu": {"Vzz_1e21_V_per_m2": -11.5, "asymmetry": 0.24, "Vzz_axis": "at 89° to its shortest bond (to O)", "isotope": "63Cu", "quadrupole_coupling_size_MHz": 61.0, "highest_NQR_line_MHz": 30.8}, "Cd": {"Vzz_1e21_V_per_m2": 2.73, "asymmetry": 0.61}, "C1": {"Vzz_1e21_V_per_m2": 3.53, "asymmetry": 0.76}, "C2": {"Vzz_1e21_V_per_m2": 3.2, "asymmetry": 0.91}, "C3": {"Vzz_1e21_V_per_m2": 3.81, "asymmetry": 0.8}, "C4": {"Vzz_1e21_V_per_m2": 2.49, "asymmetry": 0.97}, "C5": {"Vzz_1e21_V_per_m2": 3.3, "asymmetry": 0.26}, "O1": {"Vzz_1e21_V_per_m2": -13.3, "asymmetry": 0.45, "isotope": "17O", "quadrupole_coupling_size_MHz": 8.25, "highest_NQR_line_MHz": 2.39}, "O2": {"Vzz_1e21_V_per_m2": 9.67, "asymmetry": 0.92, "isotope": "17O", "quadrupole_coupling_size_MHz": 5.98, "highest_NQR_line_MHz": 1.6}, "N1": {"Vzz_1e21_V_per_m2": -8.64, "asymmetry": 0.46, "isotope": "14N", "quadrupole_coupling_size_MHz": 4.27, "highest_NQR_line_MHz": 3.7}, "N2": {"Vzz_1e21_V_per_m2": -7.01, "asymmetry": 0.48, "isotope": "14N", "quadrupole_coupling_size_MHz": 3.46, "highest_NQR_line_MHz": 3.01}, "H1": {"Vzz_1e21_V_per_m2": 2.65, "asymmetry": 0.07, "isotope": "2H", "quadrupole_coupling_size_MHz": 0.183, "highest_NQR_line_MHz": 0.141}, "H2": {"Vzz_1e21_V_per_m2": 2.75, "asymmetry": 0.08, "isotope": "2H", "quadrupole_coupling_size_MHz": 0.19, "highest_NQR_line_MHz": 0.146}, "H3": {"Vzz_1e21_V_per_m2": 2.58, "asymmetry": 0.06, "isotope": "2H", "quadrupole_coupling_size_MHz": 0.179, "highest_NQR_line_MHz": 0.137}, "Cl1": {"Vzz_1e21_V_per_m2": -7.25, "asymmetry": 0.23, "isotope": "35Cl", "quadrupole_coupling_size_MHz": 14.3, "highest_NQR_line_MHz": 7.23}, "Cl2": {"Vzz_1e21_V_per_m2": -8.92, "asymmetry": 0.15, "isotope": "35Cl", "quadrupole_coupling_size_MHz": 17.6, "highest_NQR_line_MHz": 8.85}, "Cl3": {"Vzz_1e21_V_per_m2": -7.05, "asymmetry": 0.19, "isotope": "35Cl", "quadrupole_coupling_size_MHz": 13.9, "highest_NQR_line_MHz": 7.01}}}, "ground_state": {"method": "r²SCAN+rVV10", "program": "dft", "energy_above_hull_meV_per_atom": 202, "magnetic_order": "antiferromagnetic", "kind_of_order_is_decided_in_this_method": false}, "notes_on_the_results": {"notes": ["By Löwdin's projections, Cu's d orbitals hold 9.28 electrons, and dxy + dx²−y² − (dxz + dyz)/2 − dz² is −0.58, with z along the axis of Vzz. These counts move charge from anions to cations, so they compare only between sites with like neighbours, and to about 0.03 electron. A positive imbalance makes Vzz more positive, but uneven p orbitals, which aren't counted, often outweigh it.", "Where the asymmetry is near 1, Vzz's sign and axis say little.", "The remaining notes are on the crystal's structure and ground state.", "The magnetic order is undecided, since the lowest states are too close to rank with confidence. The spins lie 8.1 Å or more apart and hardly couple, so they would be paramagnetic at all but the lowest temperatures."]}, "run_times": {"this_property": ["r²SCAN+rVV10 single point with electric field gradients (62 atoms, 48 k-points, spin-polarised): 3.1 min on 16 vCPUs (AMD EPYC).", "r²SCAN+rVV10 single point (62 atoms, 48 k-points, spin-polarised): 3.6 min on 16 vCPUs (AMD EPYC).", "Together these used 1.8 vCPU-hours."]}}